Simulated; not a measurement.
{"formula": "C15H12ClNO2", "space_group": "C2", "property": "band gap", "method": {"name": "HSE06, without phonons or spin–orbit coupling, but for the values that name the coupling", "program": "dft", "known_error": "In our tests on crystals of molecules or rare-gas atoms, HSE06's gap was 2 to 4.6 eV narrower than our G₀W₀'s and 3.8 narrower than one measured band gap, though 0.3 above one edge of absorption."}, "notes": ["HSE06's band edges were sought on its k-mesh, at points where the ground state's bands lie at or near their edges, and where its own levels pointed to a narrower gap. So a place that symmetry doesn't fix is usually taken from those bands, and is only rough.", "Coordinates of k are in the reciprocal axes of the conventional cell."], "values": {"band_gap_eV": 4.7, "gap_type": "indirect", "valence_top_at": "zone-boundary point k = (0.5, 0.5, 0)", "conduction_bottom_at": "Γ", "least_direct_gap_eV": 4.77, "least_direct_gap_at": "near k = (0.22, 0, −0.33)", "band_gap_with_spin_orbit_eV": 4.7}, "structure": {"cell": {"a": 17.938, "b": 4.837, "c": 14.933, "beta": 106.18}, "sites": [["C", "4c", 0, -0.004, 0.2442], ["C", "4c", 0.0415, 0.3102, 0.1372], ["C", "4c", 0.0686, 0.163, 0.2318], ["C", "4c", 0.0865, 0.3282, 0.3975], ["C", "4c", 0.1052, 0.3514, 0.3132], ["C", "4c", 0.121, 0.5, 0.472], ["C", "4c", 0.1609, 0.5494, 0.3083], ["C", "4c", 0.1685, 0.2326, 0.1141], ["C", "4c", 0.1742, 0.7016, 0.4655], ["C", "4c", 0.174, 0.6174, 0.8135], ["C", "4c", 0.1942, 0.7241, 0.3824], ["C", "4c", 0.2034, 0.0311, 0.0726], ["C", "4c", 0.2137, 0.3776, 0.191], ["C", "4c", 0.2081, 0.8197, 0.7719], ["C", "4c", 0.2179, 0.4759, 0.8915], ["H", "4c", 0.0181, 0.8593, 0.3046], ["H", "4c", 0.0233, 0.8671, 0.817], ["H", "4c", 0.0463, 0.1313, 0.7474], ["H", "4c", 0.0447, 0.1767, 0.4059], ["H", "4c", 0.0671, 0.3629, 0.0134], ["H", "4c", 0.1137, 0.0178, 0.2257], ["H", "4c", 0.1127, 0.5713, 0.7866], ["H", "4c", 0.1682, 0.9155, 0.0135], ["H", "4c", 0.1748, 0.9371, 0.7123], ["H", "4c", 0.1999, 0.8368, 0.5238], ["H", "4c", 0.1907, 0.3187, 0.9233], ["H", "4c", 0.2356, 0.8779, 0.3736], ["O", "4c", 0.0241, 0.4125, 0.89], ["O", "4c", 0.18, 0.5947, 0.2262], ["N", "4c", 0.0889, 0.2949, 0.0811], ["Cl", "4c", 0.0974, 0.4581, 0.5765]], "relaxed_in": "r²SCAN+rVV10", "starting_structure": "a measured one from the Crystallography Open Database"}, "ground_state": {"method": "r²SCAN+rVV10", "program": "dft", "energy_above_hull_meV_per_atom": 248, "band_gap_eV": 3.87, "magnetic_order": "none"}, "notes_on_the_results": {"notes": ["Spin–orbit coupling doesn't change the gap in r²SCAN on this structure, and so is taken not to change HSE06's."]}, "run_times": {"this_property": ["HSE06 single point with band energies (62 atoms, 15 k-points, bands at 6 k-points): 51 s on 16 vCPUs (AMD EPYC).", "r²SCAN single point, 2 runs (62 atoms): 12 s (25 k-points) and 23 s (80 k-points) on 16 vCPUs (AMD EPYC).", "r²SCAN single point with band energies, 2 runs (62 atoms, 25 k-points): 17 s (bands at 31 k-points) and 36 s (bands at 53 k-points) on 16 vCPUs (AMD EPYC).", "r²SCAN+SOC single point with band energies (62 atoms, 25 k-points, with a search for the band edges over many further k-points): 2.1 min on 16 vCPUs (AMD EPYC).", "Together these used 70 vCPU-minutes.", "Of these, the runs added for a study of the band edges with spin–orbit coupling (methods run: r²SCAN, r²SCAN+SOC) used 57 vCPU-minutes.", "A calculation may also rest on runs that weren't added for it."]}}